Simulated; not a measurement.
{"formula": "Ag7Zn2Sn2", "space_group": "Cm", "property": "orbital make-up of the electronic states", "method": {"name": "r²SCAN, with Löwdin's projections of the states", "program": "our DFT code", "known_error": "In our tests on 61 crystals, our DFT code and VASP agreed within 0.05 eV on a centre and 1 point on a share nine times in ten, but another choice of orbitals often changes a share by 10 to 60% of itself, and typically moves a centre by 0.1 eV, or by 0.3 for an early metal's d and 0.7 for a metal's p."}, "notes": ["Our DFT code projects the states on free atoms' orbitals, made orthogonal by Löwdin's method, and our own script averages over energy, so counts and shares are approximate.", "A shell's centre is the mean energy of the middle 80% of its filled states, over all its element's atoms, and its marks are the means around their 10% and 90% points. Its count includes its share of the bonds, so a formally empty shell has one too.", "In our tests against measurement (in arXiv:1505.05245 and arXiv:2007.11150), r²SCAN put the d states of Zn and Cd 1.6 to 3.2 eV too high.", "Energies are from the Fermi level, and states are counted down to −12 eV, or −17 for Zn 3d, Sn 5s and Sn 5p. A shell may have gaps between its marks, so its centre is a mean and needn't be a level. Weight in a distant band can pull a mark far out, and the centre too.", "Densities of states are of both spins, and are converged to about 5%, except beside narrow peaks and in dips. Those at the Fermi level are averaged over about 0.1 eV, so beside a steep edge they take in its tail.", "These states are calculated without spin–orbit coupling, which would split Sn 5p.", "The remaining notes are on the crystal's structure and ground state.", "r²SCAN puts grey tin, the reference for Sn, about 0.1 eV per atom too far below white tin, the metal (against the real difference in Mehl et al., arXiv:2010.07168). So a metal's formation energy can be about 0.1 eV too high for each Sn atom, as our fit to measured intermetallics also finds, with a wide scatter. That changes its energy above the hull only where elemental Sn is a competing phase."], "caution": "Some of these results are doubtful; see the notes after them.", "values": {"filled_shells": {"Ag 4d": {"electrons_per_atom": 9.8, "centre_eV": -5.21, "lower_mark_eV": -6.4, "upper_mark_eV": -4.0}, "Zn 3d": {"electrons_per_atom": 10.0, "centre_eV": -7.83, "lower_mark_eV": -8.0, "upper_mark_eV": -7.2}, "Sn 5s": {"electrons_per_atom": 1.7, "centre_eV": -7.58, "lower_mark_eV": -9.6, "upper_mark_eV": -2.1}, "Sn 5p": {"electrons_per_atom": 3.4, "centre_eV": -3.25, "lower_mark_eV": -6.7, "upper_mark_eV": -0.6}}, "states_at_the_fermi_level_per_eV_per_atom": 0.23, "mean_states_per_eV_per_atom_in_ranges_from_the_fermi_level": {"−1.5 to 0 eV": 0.29, "−0.3 to 0 eV": 0.26, "0 to 0.3 eV": 0.25, "0 to 1.5 eV": 0.28}, "shares_at_the_fermi_level_percent": {"Sn 5p": 38, "Ag 4d": 11, "Sn 5s": 4, "the rest": 47}, "states_at_the_fermi_level_per_eV_per_atom_of_its_element": {"Ag 4d": 0.039, "Zn 3d": 0.005, "Sn 5s": 0.051, "Sn 5p": 0.48}}, "structure": {"cell": {"a": 8.241, "b": 11.096, "c": 4.856, "beta": 114.74}, "sites": [["Ag", "2a", 0, 0, 0], ["Ag", "4b", 0.0064, 0.1358, 0.5137], ["Ag", "4b", 0.1256, 0.3711, 0.2654], ["Ag", "4b", 0.3162, 0.1285, 0.3885], ["Zn", "2a", 0.3116, 0, 0.8821], ["Zn", "2a", 0.612, 0, 0.7697], ["Sn", "4b", 0.3111, 0.2778, 0.8884]], "relaxed_in": "r²SCAN", "starting_structure": "a calculated one from the Alexandria database"}, "ground_state": {"method": "r²SCAN", "program": "our DFT code", "energy_above_hull_meV_per_atom": 83, "magnetic_order": "none"}, "notes_on_the_results": {"notes": ["Within 1.5 eV of the Fermi level the density of states, per eV and atom and averaged over about 0.1 eV, is highest (0.33) at +1.10 eV. Within 1.5 eV of the Fermi level it is lowest (0.23) at the Fermi level.", "The rest of the states lies in shells that aren't named, such as most elements' outer s, or in no orbital, as between the atoms. At the Fermi level it is so large that the named shells are a poor description. Most metals' empty p shells aren't projected on, so their neighbours' counts and shares take in part of that weight."]}, "run_times": {"this_property": ["Our DFT code, r²SCAN single point with density of states (11 atoms, 288 k-points, 1,815-point k-mesh for the density of states): 2.1 min on 16 vCPUs (Intel Xeon)."]}}